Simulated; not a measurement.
{"formula": "Rb4U3PuS12", "space_group": "Im-3m", "property": "relaxed structure and formation energy", "method": {"name": "r²SCAN+rVV10", "program": "dft", "known_error": "On compounds of Pa to Cm in our tests, with or without rVV10, it missed over 50 measured formation enthalpies by 0.07 to 0.08 eV per atom and 147 volumes by 2.2% on average."}, "notes": ["A learned potential took the relaxation's first steps, and DFT finished it. No distortion of lower symmetry was looked for, except any that an order of spins or orbitals brings, so the crystal may be unstable against one.", "The values with spin–orbit coupling rest on a further run, with no atom moved and the spins started along c. All the others leave it out. With Pa to Cm we haven't tested the coupling's effect on the formation energy against measurement, and it can differ much between functionals and between programs.", "The hull is built from a list of measured and predicted phases of these elements, in the same method. Most of those were relaxed by a learned potential and then loosely by DFT, which in a few left the potential's cell as it was.", "In our tests the cohesive energies of Th to Cm missed by up to 1 eV per atom.", "The density takes Pu's mass number as 244.", "A label such as S1 counts that element's sites, in the structure's order.", "The formation energy is relative to bcc Rb, α-U, distorted δ-Pu (not its usual form, antiferromagnetic in r²SCAN+rVV10, unlike the real metal) and orthorhombic S₈.", "Our list of phases has no other structure of this formula, so none was compared.", "A partly filled 5f shell has several states in r²SCAN, and a calculation can end in one that is up to 0.1 eV per atom above the lowest, with another gap and another ranking of the magnetic orders.", "The moments on uranium and plutonium are the spins alone, without the orbital moment, which opposes the spin and is usually as large or larger. The real moments on uranium and plutonium, and their order, may be quite different, or they may vanish.", "Uranium and plutonium have no stable isotopes, so this crystal is radioactive.", "r²SCAN+rVV10 can choose the wrong magnetic order, or give one to a crystal that really has none."], "caution": "Some of these results are doubtful; see the notes after them.", "structure": {"cell": {"a": 10.371}, "sites": [["Rb", "8c", 0.25, 0.25, 0.25], ["U", "6b", 0, 0.5, 0.5], ["Pu", "2a", 0, 0, 0], ["S", "12d", 0.25, 0, 0.5], ["S", "12e", 0.2553, 0, 0]], "relaxed_in": "r²SCAN+rVV10", "before_relaxation": {"source": "a calculated one from the Alexandria database", "space_group": "Im-3m", "cell": {"a": 10.428}, "sites": [["Rb", "8c", 0.25, 0.25, 0.25], ["U", "6b", 0, 0.5, 0.5], ["Pu", "2a", 0, 0, 0], ["S", "12d", 0.25, 0, 0.5], ["S", "12e", 0.2575, 0, 0]]}}, "values": {"formation_energy_eV_per_atom": -1.593, "energy_above_hull_meV_per_atom": 38, "cohesive_energy_eV_per_atom": 4.69, "band_gap_eV": 0.48, "density_g_per_cm3": 5.02, "volume_Å3_per_atom": 27.89, "magnetic_order": "antiferromagnetic", "kind_of_order_is_decided_in_this_method": true, "net_moment_μB_per_formula_unit": 0.0, "formation_energy_with_spin_orbit_eV_per_atom": -1.614, "band_gap_with_spin_orbit_eV": 0.41, "dimensions_of_bonding": 3, "is_polar": false, "nearest_neighbours_Å": {"U–S": 2.54, "Pu–S": 2.65, "Rb–S": 3.67}, "neighbours": {"Rb": "12 S at 3.67 Å [RbS₁₂ cuboctahedron]", "U": "6 S (2 at 2.54 and 4 at 2.59 Å) [US₆ octahedron]", "Pu": "6 S at 2.65 Å [PuS₆ octahedron]", "S1": "2 U at 2.59 Å (180° apart) and 4 Rb at 3.67 Å", "S2": "1 U at 2.54 Å, 1 Pu at 2.65 Å and 4 Rb at 3.67 Å"}, "lowest_mixture_of_other_formulas": [{"formula": "RbUS3", "space_group": "Pm-3m", "share_of_atoms": 0.675, "formation_energy_eV_per_atom": -1.635, "structure_is_from": "Alexandria"}, {"formula": "RbPu2S6", "space_group": "Immm", "share_of_atoms": 0.18, "formation_energy_eV_per_atom": -1.566, "structure_is_by_analogy": true}, {"formula": "Rb3US4", "space_group": "P2/c", "share_of_atoms": 0.12, "formation_energy_eV_per_atom": -1.603, "structure_is_from": "Alexandria"}, {"formula": "Pu2S3", "space_group": "Pnma", "share_of_atoms": 0.025, "formation_energy_eV_per_atom": -2.157, "structure_is_by_analogy": true}], "energy_above_that_mixture_meV_per_atom": 38}, "notes_on_the_results": {"notes": ["Through its 6 S, U shares corners with 4 U (U–S–U 180°) and 2 Pu. Through its 6 S, Pu shares corners with 6 U. That count leaves out Rb.", "A distortion to a lower symmetry strains the crystal by up to 0.2% and shifts atoms by up to 0.05 Å, which is averaged out in the structure that is given. Before that averaging, 1/3 of U has 6 S (2 at 2.52, 2 at 2.54 and 2 at 2.55 Å) and 2/3 has 6 S (2 at 2.55, 2 at 2.59 and 2 at 2.64 Å); Pu has 6 S (2 at 2.63, 2 at 2.64 and 2 at 2.67 Å).", "Whether the band gap is direct is left open, since the calculated cell, of 40 atoms, is nearly 8 copies of a smaller one, whose bands it folds together. r²SCAN puts the filled 5f levels of uranium and plutonium too high and the empty ones too low, so the real gap may be much wider than r²SCAN's.", "Spin–orbit coupling changes the gap by at most a third, and on average narrows the direct gaps by under a third of the least one, so the bands are taken not to be inverted by it. Its band edges weren't searched for again with spin–orbit coupling, so its gap with that may be too wide."]}, "run_times": {"relaxation_and_ground_state": ["The learned potential PET-OMat, first guess at the structure, which DFT may not use (20 atoms): 7 s on 4 vCPUs (AMD EPYC).", "r²SCAN+rVV10 single point, 9 runs (20 atoms, spin-polarised): from 97 s (3×3×3 k-mesh, light settings) to 2.9 min (3×3×3 k-mesh) on 4 vCPUs (Intel Xeon), summing to 19 min.", "r²SCAN+rVV10 single point, 15 runs (spin-polarised): from 41 s (40 atoms, 32 k-points, light settings) to 11 min (40 atoms, 48 k-points) on 16 vCPUs, summing to 36 min.", "r²SCAN+rVV10 relaxation, 4 runs (spin-polarised): from 2.7 min (40 atoms, 3×3×3 k-mesh, 4 steps) to 25 min (40 atoms, 18 k-points, 4 steps) on 16 vCPUs (Intel Xeon), summing to 40 min.", "r²SCAN+rVV10 single point with band energies, 3 runs (40 atoms, spin-polarised): from 5.9 min (16 k-points, bands at 10 k-points) to 24 min (48 k-points, bands at 45 k-points) on 16 vCPUs (Intel Xeon), summing to 41 min.", "r²SCAN+rVV10+SOC single point with band energies (40 atoms, 16 k-points, bands at 10 k-points): 40 min on 16 vCPUs (Intel Xeon).", "Together these used 43 vCPU-hours."]}}